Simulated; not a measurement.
{"formula": "CeErTe3", "space_group": "Cmcm", "property": "effective masses", "method": {"name": "r²SCAN+rVV10 without spin–orbit coupling or phonons, as the bare bands' conductivity masses, averaged over each edge's carriers at 300 K", "program": "Our DFT code and BoltzTraP2 26.3.1", "known_error": "We have no test on magnets or on f bands, whose masses depend strongly on the functional."}, "notes": ["A carrier's mass is the harmonic mean over directions.", "The distance to the next band is the least at one k-point, among the states within 0.1 eV of the edge.", "The masses are averaged over magnetic domains.", "Spin–orbit coupling on its heavy atoms can change the masses markedly.", "Real 4f levels, which are left out, can lie within the gap, and then take the place of a band edge.", "The moments are held in their order, which a real crystal may have lost at 300 K. Another order, even of nearly the same energy, can halve or double a heavy mass.", "Coordinates of k are in the reciprocal axes of the conventional cell.", "The remaining notes are on the crystal's structure and ground state.", "Er is calculated as trivalent, with its 4f electrons held in the core, so their moment and levels are left out. Its PAW file is pslibrary's, regenerated with an added f projector that was set by agreement with VASP.", "r²SCAN leaves the 4f electron of trivalent Ce at the Fermi level, which can make an insulator a metal. A partly filled 4f shell has several states in r²SCAN, and a calculation can end in one that is up to 0.1 eV per atom above the lowest.", "The ground state leaves out spin–orbit coupling, which may narrow or close its gap.", "Beside the open 4f shell of trivalent Ce, Eu or Yb, the gap in r²SCAN+rVV10 usually opens at the 4f levels, and was 4 to 8 times too narrow in our tests on five oxides.", "r²SCAN+rVV10 can choose the wrong magnetic order, or give one to a crystal that really has none."], "caution": "Some of these results are doubtful; see the notes after them.", "values": {"electron_mass_mₑ": 0.56, "electron_masses_by_direction_mₑ": {"along a": 0.34, "along c": 0.77, "along b": 0.89}, "electron_density_of_states_mass_mₑ": 0.62, "effective_density_of_conduction_states_at_300_K_per_cm3": 1.2e+19, "conduction_bottom_at": "zone-boundary point k = (0, 1, 0)", "distance_to_the_next_conduction_band_of_its_spin_eV": 0.37, "hole_mass_mₑ": 0.49, "hole_masses_by_direction_mₑ": {"along c": 0.27, "along b": 0.76, "along a": 0.87}, "hole_density_of_states_mass_mₑ": 0.52, "effective_density_of_valence_states_at_300_K_per_cm3": 9.4e+18, "valence_top_at": "Γ", "distance_to_the_next_valence_band_of_its_spin_eV": 0.07}, "structure": {"cell": {"a": 4.309, "b": 14.09, "c": 10.753}, "sites": [["Ce", "4c", 0, 0.2498, 0.25], ["Er", "4a", 0, 0, 0], ["Te", "4c", 0, 0.9135, 0.25], ["Te", "8f", 0, 0.3556, 0.5626]], "relaxed_in": "r²SCAN+rVV10", "starting_structure": "a calculated one from the Open Quantum Materials Database"}, "ground_state": {"method": "r²SCAN+rVV10", "program": "our DFT code", "energy_above_hull_meV_per_atom": 7, "magnetic_order_without_the_4f_moments_of_Er": "antiferromagnetic", "kind_of_order_is_decided_in_this_method": false}, "notes_on_the_results": {"notes": ["The gap of these bands, 0.24 eV, is well under HSE06's, 0.48, so a light band's mass is probably too light.", "The conduction band may be cerium's 4f, which r²SCAN misplaces.", "The remaining notes are on the crystal's structure and ground state.", "The magnetic order is undecided, since the lowest states are too close to rank with confidence.", "The gap depends on the order: in r²SCAN+rVV10 and on the same k-points, another state, with a net moment of 1.0 μB per formula unit, has a gap that is 0.07 eV narrower.", "A distortion to a lower symmetry shifts atoms by up to 0.02 Å, which is averaged out in the structure that is given."]}, "run_times": {"this_property": ["Our DFT code, r²SCAN+rVV10 single point with band energies, 6 runs (10 atoms, 128 k-points, spin-polarised): from 1.9 min (bands at 62 k-points) to 7.0 min (bands at 150 k-points) on 16 vCPUs, summing to 26 min.", "BoltzTraP2, band interpolation and Boltzmann transport (10 atoms, 12 bands, 684 irreducible k-points): 29 s on 4 vCPUs (AMD EPYC).", "Together these used 6.9 vCPU-hours."]}}